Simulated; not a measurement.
{"formula": "TlAgCu2Br4", "space_group": "I222", "property": "Bader charges", "method": {"name": "r²SCAN+rVV10, with Bader's analysis of the density", "program": "our DFT code", "known_error": "In our tests on over 100 crystals, our DFT code's and VASP's mean charges of an element differed by 0.01 e in the median, and by about 0.3 e at most, in perchlorates, where our DFT code's match a calculation with all the electrons."}, "notes": ["A Bader charge is not an oxidation state: in a salt it's usually smaller, and in an alloy it also counts how the atoms share the space.", "Our own script averages the atoms' charges, and gives any maximum of the density on a bond between two like atoms of a non-metal or metalloid to those atoms.", "The values leave out spin–orbit coupling.", "The remaining notes are on the crystal's structure and ground state.", "r²SCAN binds monovalent Cu in halides too weakly against divalent Cu and the metal, by 0.3 to 0.5 eV for each Cu atom in our tests against measurement. So it makes the real CuCl, CuBr and CuI unstable, and halides with less Cu too stable.", "r²SCAN+rVV10 puts Cu's and Ag's filled d levels too high, so such a compound's gap is typically 1 to 2 eV too narrow, and can close.", "With spin–orbit coupling a gap in r²SCAN+rVV10 is usually too narrow, so it needn't be nearer the real one than the gap without."], "structure": {"cell": {"a": 7.019, "b": 7.849, "c": 7.921}, "sites": [["Tl", "2a", 0, 0, 0], ["Ag", "2c", 0, 0, 0.5], ["Cu", "4j", 0, 0.5, 0.1603], ["Br", "8k", 0.248, 0.3155, 0.8147]], "relaxed_in": "r²SCAN+rVV10", "starting_structure": "a calculated one from the Alexandria database"}, "values": {"mean_charges_e": {"Tl": 0.7, "Ag": 0.49, "Cu": 0.46, "Br": -0.53}, "mean_basin_volumes_Å3": {"Tl": 29.9, "Ag": 22.1, "Cu": 17.2, "Br": 32.1}}, "ground_state": {"method": "r²SCAN+rVV10", "program": "our DFT code", "energy_above_hull_meV_per_atom": 57, "magnetic_order": "none"}, "run_times": {"this_property": ["Our DFT code, r²SCAN+rVV10 single point with Bader charges (8 atoms, 192 k-points): 51 s on 4 vCPUs (Intel Xeon)."]}}